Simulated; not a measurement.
{"formula": "Zr4Mo2In3C3", "space_group": "C2/c", "property": "electric field gradients and quadrupole couplings", "method": {"name": "r²SCAN", "program": "dft", "known_error": "In our tests on 74 crystals, 83 quadrupole couplings of various elements lay typically 10% from the measured ones, and within 25% four times in five, though small ones can be far off."}, "notes": ["The gradients are for atoms at rest. Vzz is the tensor's principal value of largest size. A coupling is the size of eQVzz/h, for the isotope's tabulated quadrupole moment Q (Stone, IAEA, INDC(NDS)-0833, 2021). A site's number counts its element's sites in the structure's order.", "Spin–orbit coupling is left out, which can move the gradients at and beside In. In our tests it moved some heavy elements' by next to nothing, and Bi's in Bi₂Se₃ by over half."], "caution": "Some of these results are doubtful; see the notes after them.", "values": {"sites": {"Zr1": {"Vzz_1e21_V_per_m2": 3.66, "asymmetry": 0.69, "isotope": "91Zr", "quadrupole_coupling_size_MHz": 15.6, "highest_NQR_line_MHz": 4.34}, "Zr2": {"Vzz_1e21_V_per_m2": 3.54, "asymmetry": 0.6, "isotope": "91Zr", "quadrupole_coupling_size_MHz": 15.1, "highest_NQR_line_MHz": 4.26}, "Mo": {"Vzz_1e21_V_per_m2": 3.27, "asymmetry": 0.78, "isotope": "95Mo", "quadrupole_coupling_size_MHz": 1.74, "highest_NQR_line_MHz": 0.477}, "In1": {"Vzz_1e21_V_per_m2": -20.9, "asymmetry": 0.36, "Vzz_axis": "at 90° to its shortest bond (to In)", "isotope": "115In", "quadrupole_coupling_size_MHz": 390, "highest_NQR_line_MHz": 64.3}, "In2": {"Vzz_1e21_V_per_m2": -21.2, "asymmetry": 0.33, "Vzz_axis": "at 90° to its shortest bond (to In)", "isotope": "115In", "quadrupole_coupling_size_MHz": 397, "highest_NQR_line_MHz": 65.5}, "C1": {"Vzz_1e21_V_per_m2": 0.43, "asymmetry": 0.86}, "C2": {"Vzz_1e21_V_per_m2": 0.4, "asymmetry": 0.18}}}, "structure": {"cell": {"a": 9.754, "b": 5.648, "c": 14.958, "beta": 102.65}, "sites": [["Zr", "8f", 0.1123, 0.0797, 0.0881], ["Zr", "8f", 0.2189, 0.0866, 0.4119], ["Mo", "8f", 0.0626, 0.4127, 0.9256], ["In", "4e", 0, 0.889, 0.25], ["In", "8f", 0.1534, 0.4307, 0.2487], ["C", "4c", 0.25, 0.25, 0], ["C", "8f", 0.0809, 0.2569, 0.5]], "relaxed_in": "r²SCAN", "starting_structure": "a calculated one from the Open Quantum Materials Database"}, "ground_state": {"method": "r²SCAN", "program": "dft", "energy_above_hull_meV_per_atom": 42, "magnetic_order": "none"}, "notes_on_the_results": {"notes": ["By Löwdin's projections, In1's p orbital along the axis of Vzz holds 0.99 electrons, and the two across it 0.65 each on average; In2's p orbital along the axis of Vzz holds 1.00 electrons, and the two across it 0.65 each on average. These counts move charge from anions to cations, so they compare only between sites with like neighbours, and to about 0.03 electron. In our tests such counts followed large changes of a gradient, but not always those of about 10%.", "At Zr1, Zr2, Mo, C1 and C2, a coarser mesh of k-points may change the gradient by up to a quarter, or by 0.04 × 10²¹ V/m² where it is small.", "Where the asymmetry is near 1, Vzz's sign and axis say little."]}, "run_times": {"this_property": ["r²SCAN single point with electric field gradients, 2 runs (24 atoms): 12 s (243 k-points) and 1.7 min (540 k-points) on 16 vCPUs.", "r²SCAN single point (24 atoms, 243 k-points): 68 s on 16 vCPUs (Intel Xeon).", "Together these used 48 vCPU-minutes."]}}